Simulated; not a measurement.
{"formula": "CaPt4Ga2Al", "space_group": "R-3m", "property": "relaxed structure and formation energy", "method": {"name": "r²SCAN", "program": "our DFT code", "known_error": "On alloys and other crystals with few anions or none in our tests, it missed measured formation enthalpies by 0.05 eV per atom and volumes by 1.5% on average. Its competing phases and elements may have used any of our builds. Put on one zero, their energies agreed within 0.13 meV per atom in nine of ten, but about one magnetic run in fifty ended in another state."}, "notes": ["A learned potential took the relaxation's first steps, and DFT finished it. No distortion of lower symmetry was looked for, except any that an order of spins or orbitals brings, so the crystal may be unstable against one.", "The values with spin–orbit coupling rest on a further run, with no atom moved. All the others leave it out. In our tests on six compounds, our DFT code and VASP differed by 0.01 eV per atom on average in the coupling's effect on the formation energy.", "The hull is built from a list of measured and predicted phases of these elements, in the same method. Most of those were relaxed by a learned potential and then loosely by DFT, which in a few left the potential's cell as it was.", "In our tests the cohesive energies of 22 transition metals missed by 0.4 eV per atom on average, and a compound carries its elements' errors in proportion.", "The states at the Fermi level are averaged over about 0.1 eV.", "A label such as Pt1 counts that element's sites, in the structure's order.", "The formation energy is relative to fcc Ca, fcc Pt, α-Ga and fcc Al.", "Our list of phases has no other structure of this formula, so none was compared."], "structure": {"cell": {"a": 4.283, "c": 25.977}, "sites": [["Ca", "3a", 0, 0, 0], ["Pt", "6c", 0, 0, 0.1364], ["Pt", "6c", 0, 0, 0.4067], ["Ga", "6c", 0, 0, 0.2489], ["Al", "3b", 0, 0, 0.5]], "relaxed_in": "r²SCAN", "before_relaxation": {"source": "a calculated one from the Alexandria database", "space_group": "R-3m", "cell": {"a": 4.323, "c": 26.077}, "sites": [["Ca", "3a", 0, 0, 0], ["Pt", "6c", 0, 0, 0.1363], ["Pt", "6c", 0, 0, 0.4059], ["Ga", "6c", 0, 0, 0.2498], ["Al", "3b", 0, 0, 0.5]]}}, "values": {"formation_energy_eV_per_atom": -0.879, "energy_above_hull_meV_per_atom": 102, "cohesive_energy_eV_per_atom": 5.14, "band_gap_eV": 0.0, "states_at_fermi_level_per_eV_per_atom": 0.36, "unenhanced_sommerfeld_coefficient_mJ_per_K2_per_mol_of_atoms": 0.84, "density_g_per_cm3": 11.91, "volume_Å3_per_atom": 17.2, "magnetic_order": "none", "formation_energy_with_spin_orbit_eV_per_atom": -0.844, "band_gap_with_spin_orbit_eV": 0.0, "states_at_fermi_level_with_spin_orbit_per_eV_per_atom": 0.37, "dimensions_of_bonding": 3, "is_polar": false, "nearest_neighbours_Å": {"Pt–Al": 2.42, "Pt–Ga": 2.49, "Ca–Pt": 3.12}, "neighbours": {"Ca": "8 Pt (6 at 3.12 and 2 at 3.54 Å) and 6 Ga at 3.31 Å", "Pt1": "3 Al at 2.59 Å, 4 Ga (3 at 2.82 and 1 at 2.92 Å), 6 Pt (3 at 2.93 and 3 at 2.97 Å) and 1 Ca at 3.54 Å", "Pt2": "1 Al at 2.42 Å, 3 Ga at 2.49 Å, 3 Pt at 2.97 Å and 3 Ca at 3.12 Å", "Ga": "7 Pt (3 at 2.49, 3 at 2.82 and 1 at 2.92 Å), 3 Al at 3.27 Å and 3 Ca at 3.31 Å", "Al": "8 Pt (2 at 2.42 and 6 at 2.59 Å) [cube]"}, "lowest_mixture_of_other_formulas": [{"formula": "CaPt3Ga2", "space_group": "P6/mmm", "share_of_atoms": 0.75, "formation_energy_eV_per_atom": -0.938, "structure_is_from": "OQMD"}, {"formula": "PtAl", "space_group": "P2_13", "share_of_atoms": 0.25, "formation_energy_eV_per_atom": -1.11, "structure_is_from": "the Materials Project"}], "energy_above_that_mixture_meV_per_atom": 102}, "notes_on_the_results": {"notes": ["No lower state came from starting with parallel spins."]}, "run_times": {"relaxation_and_ground_state": ["The learned potential PET-MAD, first guess at the structure, which DFT may not use (8 atoms): 10 s on 4 vCPUs (Intel Xeon).", "Our DFT code, r²SCAN single point, 5 runs (8 atoms): from 10 s (81 k-points, spin-polarised) to 35 s (722 k-points) on 4 vCPUs (Intel Xeon), summing to 82 s.", "Our DFT code, r²SCAN relaxation (8 atoms, 338 k-points, 5 steps): 9 s on 16 vCPUs (AMD EPYC).", "Our DFT code, r²SCAN single point with band energies (8 atoms, 392 k-points, bands at 180 k-points): 18 s on 16 vCPUs (Intel Xeon).", "Our DFT code, r²SCAN single point with density of states (8 atoms, 196 k-points, 1,568-point k-mesh for the density of states): 19 s on 4 vCPUs (Intel Xeon).", "Our DFT code, r²SCAN+SOC single point with density of states (8 atoms, 196 k-points, 1,568-point k-mesh for the density of states): 15 s on 16 vCPUs (AMD EPYC).", "Together these used 19 vCPU-minutes."]}}